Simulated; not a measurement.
{"formula": "KYGeSe3", "space_group": "P2_1/m", "property": "effective masses", "method": {"name": "r²SCAN+rVV10 without spin–orbit coupling or phonons, as the bare bands' conductivity masses, averaged over each edge's carriers at 300 K", "program": "The DFT code and BoltzTraP2 26.3.1", "known_error": "In our tests against HSE06 with spin–orbit coupling, r²SCAN's mean masses were 8% off for the electrons of 12 semiconductors and 13% off for the holes of nine, which were mostly too light."}, "notes": ["A carrier's mass is the harmonic mean over directions.", "The distance to the next band is the least at one k-point, among the states within 0.1 eV of the edge.", "Coordinates of k are in the reciprocal axes of the conventional cell.", "The remaining notes are on the crystal's structure and ground state.", "The gap in r²SCAN+rVV10 is typically 20 to 30% too narrow, by our tests."], "structure": {"cell": {"a": 8.449, "b": 4.006, "c": 10.829, "beta": 108.07}, "sites": [["K", "2e", 0.2346, 0.25, 0.281], ["Y", "2e", 0.6386, 0.25, 0.1571], ["Ge", "2e", 0.1271, 0.25, 0.5562], ["Se", "2e", 0.1038, 0.25, 0.7761], ["Se", "2e", 0.609, 0.25, 0.8904], ["Se", "2e", 0.6653, 0.25, 0.4293]], "relaxed_in": "r²SCAN+rVV10", "starting_structure": "a calculated one from the Alexandria database"}, "values": {"electron_mass_mₑ": 0.4, "electron_masses_by_direction_mₑ": {"along b": 0.15, "at 4° from a": 1.3, "at 4° from the normal to the ab plane": 20}, "electron_density_of_states_mass_mₑ": 1.1, "effective_density_of_conduction_states_at_300_K_per_cm3": 3.1e+19, "conduction_bottom_at": "Γ", "distance_to_the_next_conduction_band_eV": 0.76, "hole_mass_mₑ": 0.87, "hole_masses_by_direction_mₑ": {"along b": 0.39, "at 3° from [101]": 1.2, "at 11° from [10−1]": 12}, "hole_density_of_states_mass_mₑ": 2.6, "effective_density_of_valence_states_at_300_K_per_cm3": 1e+20, "valence_top_at": "near k = (0.47, 0.11, −0.44)", "distance_to_the_next_valence_band_eV": 0.5}, "ground_state": {"method": "r²SCAN+rVV10", "program": "dft", "energy_above_hull_meV_per_atom": 34, "magnetic_order": "none"}, "run_times": {"this_property": ["r²SCAN+rVV10 single point with band energies, 6 runs (12 atoms, 30 k-points): from 13 s (bands at 49 k-points) to 32 s (bands at 320 k-points) on 16 vCPUs (Intel Xeon), summing to 2.4 min.", "r²SCAN+rVV10 single point with band energies (12 atoms, 30 k-points, bands at 1 k-point): 12 s on 4 vCPUs (Intel Xeon).", "BoltzTraP2, band interpolation and Boltzmann transport (12 atoms, 2 bands, 685 irreducible k-points): 17 s on 4 vCPUs (Intel Xeon).", "Together these used 41 vCPU-minutes."]}}